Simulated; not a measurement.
{"formula": "Sc6Mn2Sb", "space_group": "Immm", "property": "altermagnetism and spin splitting", "method": {"name": "r²SCAN", "program": "dft", "known_error": "Its classing of a given order agreed with a second analysis for all 137 antiferromagnets in our tests, so it is as sure as the calculated order and structure."}, "notes": ["These values belong to the calculated collinear order, which may well not be the real one, and another order would have others.", "The values leave out spin–orbit coupling.", "The remaining notes are on the crystal's structure and ground state.", "r²SCAN can give a metal moments that are too large, or that the real one lacks, and can choose the wrong order."], "caution": "The crystal's structure or ground state is in some doubt; see the notes after the results.", "values": {"is_altermagnet": false, "largest_spin_moment_within_a_sphere_μB": 3.14}, "structure": {"cell": {"a": 8.931, "b": 9.295, "c": 9.427}, "sites": [["Sc", "8l", 0, 0.2136, 0.188], ["Sc", "8m", 0.2809, 0, 0.2426], ["Sc", "8n", 0.3109, 0.2774, 0], ["Mn", "4e", 0.1304, 0, 0], ["Mn", "4i", 0, 0, 0.3799], ["Sb", "2b", 0, 0.5, 0.5], ["Sb", "2d", 0.5, 0, 0.5]], "relaxed_in": "r²SCAN", "starting_structure": "a calculated one from the Alexandria database"}, "ground_state": {"method": "r²SCAN", "program": "dft", "energy_above_hull_meV_per_atom": 92, "magnetic_order": "antiferromagnetic"}, "notes_on_the_results": {"notes": ["In the calculated order, spins are opposed in all of the Mn2–Mn2 pairs at 2.26 Å and in all of the Mn1–Mn1 pairs at 2.33 Å. An element's sites are numbered as they come in the structure. The real crystal's pattern can be another.", "It isn't an altermagnet, since an inversion takes one spin's atoms to the other's, which makes the two spins' bands the same at every k-point. None of the orders that were searched is one.", "The remaining notes are on the crystal's structure and ground state.", "In its magnetic order, a distortion shifts atoms by up to 0.04 Å, which is averaged out in the structure that is given."]}}